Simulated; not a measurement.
{"formula": "Na2CeCdSe4", "space_group": "P2/m", "property": "Bader charges", "method": {"name": "r²SCAN+rVV10, with Bader's analysis of the density", "program": "our DFT code", "known_error": "In our tests on over 100 crystals, our DFT code's and VASP's mean charges of an element differed by 0.01 e in the median, and by about 0.3 e at most, in perchlorates, where our DFT code's match a calculation with all the electrons."}, "notes": ["Sites are numbered by element in the order of the structure's list, and are given only where an element's atoms differ by 0.05 e or more.", "A Bader charge is not an oxidation state: in a salt it's usually smaller, and in an alloy it also counts how the atoms share the space.", "Our own script averages the atoms' charges, and gives any maximum of the density on a bond between two like atoms of a non-metal or metalloid to those atoms.", "The remaining notes are on the crystal's structure and ground state.", "r²SCAN leaves the 4f electron of trivalent Ce at the Fermi level, which can make an insulator a metal. A partly filled 4f shell has several states in r²SCAN, and a calculation can end in one that is up to 0.1 eV per atom above the lowest."], "caution": "The crystal's structure or ground state is in some doubt; see the notes after the results.", "structure": {"cell": {"a": 6.992, "b": 4.152, "c": 7.318, "beta": 109.71}, "sites": [["Na", "1a", 0, 0, 0], ["Na", "1e", 0.5, 0.5, 0], ["Ce", "1f", 0, 0.5, 0.5], ["Cd", "1g", 0.5, 0, 0.5], ["Se", "2m", 0.2398, 0, 0.7393], ["Se", "2n", 0.259, 0.5, 0.2733]], "relaxed_in": "r²SCAN+rVV10", "starting_structure": "a calculated one from the Alexandria database"}, "values": {"mean_charges_e": {"Na": 0.85, "Ce": 1.87, "Cd": 0.9, "Se": -1.12}, "charges_of_unlike_sites_e": {"Se1": -1.15, "Se2": -1.09}, "mean_basin_volumes_Å3": {"Na": 9.5, "Ce": 19.3, "Cd": 18.2, "Se": 35.9}}, "ground_state": {"method": "r²SCAN+rVV10", "program": "our DFT code", "energy_above_hull_meV_per_atom": 28, "magnetic_order": "none"}, "notes_on_the_results": {"notes": ["The remaining notes are on the crystal's structure and ground state.", "At its size, the gap in r²SCAN+rVV10 is typically 20 to 40% too narrow, by our tests, and can be under half the real one.", "Its Ce comes out tetravalent, with no moment, which is doubtful in a compound without N, O, F or Cl: in our tests Ce was trivalent in all 30 such compounds that had a gap and a measured structure, though most of their formulas ask for that. So the real crystal, if it exists, may have moments on Ce, and then a narrower gap or none, whatever the method's usual error."]}, "run_times": {"this_property": ["Our DFT code, r²SCAN+rVV10 single point with Bader charges (8 atoms, 200 k-points): 69 s on 4 vCPUs (Intel Xeon)."]}}